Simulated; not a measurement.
{"formula": "MgHgSeS", "space_group": "R3m", "property": "Pockels effect", "method": {"name": "r²SCAN perturbation theory for χ⁽²⁾, the Raman tensors and the Born charges, and r²SCAN+rVV10 finite displacements for the vibrations at Γ, in a clamped cell at 0 K and at low optical frequency", "program": "The DFT code, with our own scripts for combining those by Veithen, Gonze and Ghosez's formula", "known_error": "In our tests on three crystals whose gaps in r²SCAN are under 1.5 eV, CdSe's r was 0.9 times the measured one, GaAs's 1.4 times, and CuCl's had the wrong sign."}, "notes": ["r is in Voigt's notation, with x along a and z along c. Symmetry gives the entries that aren't listed, and all change sign in the inverted crystal.", "Each largest value is over all polarisations of the light and directions of the field. The field's sense, which isn't given, is the one that makes r positive, and its parts' signs follow that.", "A field E changes the refractive index n by −n³rE/2.", "The tests that give the known error had no compound of Hg.", "The values leave out spin–orbit coupling.", "The remaining notes are on the crystal's structure and ground state.", "Without spin–orbit coupling, a narrow gap in r²SCAN+rVV10 of a compound of Sb, Te, Hg or Tl can be too wide as well as too narrow."], "structure": {"cell": {"a": 4.172, "c": 20.421}, "sites": [["Mg", "3a", 0, 0, 0], ["Hg", "3a", 0, 0, 0.4888], ["Se", "3a", 0, 0, 0.8739], ["S", "3a", 0, 0, 0.3639]], "relaxed_in": "r²SCAN+rVV10", "starting_structure": "a calculated one from the Alexandria database"}, "values": {"largest_r_pm_per_V": 8.91, "largest_n3r_pm_per_V": 162, "largest_n3r_over_the_permittivity_along_the_field_pm_per_V": 12.1, "of_the_largest_r": {"light_polarised": "at θ = 84° from z and φ = −30° from x", "field": "at θ = 88° from z and φ = −30° from x", "electrons_part_pm_per_V": 3.11, "ions_part_pm_per_V": 5.8, "clamped_permittivity_along_the_field": 13.5, "vibrations_that_give_most": [{"frequency_cm-1": 38, "part_pm_per_V": 5.23, "kinetic_energy": "45% on S, 35% on Mg and 20% on Hg"}]}, "r_pm_per_V": {"r22": -8.79, "r33": 5.5, "r51": -0.99, "r13": -0.42}, "electrons_parts_pm_per_V": {"r22": -3.68, "r33": 5.46, "r51": 2.11, "r13": 1.81}, "ions_parts_pm_per_V": {"r22": -5.11, "r33": 0.04, "r51": -3.11, "r13": -2.23}, "refractive_indices_for_light_polarised": {"across c": 2.632, "along c": 2.438}}, "ground_state": {"method": "r²SCAN+rVV10", "program": "dft", "energy_above_hull_meV_per_atom": 99, "magnetic_order": "none"}, "notes_on_the_results": {"notes": ["The electrons' response keeps r²SCAN's own gap, which is about 0.8 eV on its k-mesh, though a mesh can miss the band edges. The cell is clamped, as above its acoustic resonances, so the part that a piezoelectric strain adds is left out.", "An assumed error of 0.06 eV/Å² in the force constants could change the largest r by about 1.77 pm/V.", "The product n³r is largest for about the same light and field as r.", "The ratio of n³r to the clamped permittivity along the field is largest for about the same light and field as r."]}, "run_times": {"this_property": ["r²SCAN DFPT Raman tensors and χ⁽²⁾ with their ground state (4 atoms, 6×6×6 k-mesh, 10×10×10 k-mesh for the density and further k-points of its own for the field's response): 2.7 min on 16 vCPUs (AMD EPYC).", "r²SCAN+rVV10 finite-difference Γ-point phonons with their ground state, 2 runs (4 atoms): 36 s (392 k-points) and 77 s (1,372 k-points) on 16 vCPUs (AMD EPYC).", "r²SCAN DFPT permittivity and Born charges with their ground state (4 atoms, 392 k-points, further k-points of its own for the field's response): 20 s on 16 vCPUs (AMD EPYC).", "Together these used 78 vCPU-minutes."]}}